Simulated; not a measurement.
{"formula": "Mn2Ga2S5", "space_group": "P-3m1", "property": "orbital make-up of the electronic states", "method": {"name": "r²SCAN+rVV10, with Löwdin's projections of the states", "program": "our DFT code", "known_error": "In our tests on 61 crystals, our DFT code and VASP agreed within 0.05 eV on a centre and 1 point on a share nine times in ten, but another choice of orbitals often changes a share by 10 to 60% of itself, and typically moves a centre by 0.1 eV, or by 0.3 for an early metal's d and 0.7 for a metal's p."}, "notes": ["Our DFT code projects the states on free atoms' orbitals, made orthogonal by Löwdin's method, and our own script averages over energy, so counts and shares are approximate.", "A shell's centre is the mean energy of the middle 80% of its filled states, over all its element's atoms, and its marks are the means around their 10% and 90% points. Its count includes its share of the bonds, so a formally empty shell has one too.", "Energies are from the valence-band top, and states are counted down to −12 eV, or −17 for Ga 4s, Ga 4p and S 3p. A shell may have gaps between its marks, so its centre is a mean and needn't be a level. Weight in a distant band can pull a mark far out, and the centre too.", "The shares of the highest filled and the lowest empty state are means over any states that are degenerate with them. Those within 0.3 eV can differ, since a flatter band nearby can outweigh that state.", "The rest of the states lies in shells that aren't named, such as most elements' outer s, or in no orbital, as between the atoms. Most metals' empty p shells aren't projected on, so their neighbours' counts and shares take in part of that weight.", "The remaining notes are on the crystal's structure and ground state.", "Without a U, the gap in r²SCAN+rVV10 of a compound with moments on an open d shell can be several times too narrow.", "r²SCAN+rVV10 can choose the wrong magnetic order, or give one to a crystal that really has none."], "caution": "The crystal's structure or ground state is in some doubt; see the notes after the results.", "structure": {"cell": {"a": 3.671, "c": 15.216}, "sites": [["Mn", "2d", "1/3", "2/3", 0.0985], ["Ga", "2d", "1/3", "2/3", 0.6698], ["S", "1a", 0, 0, 0], ["S", "2d", "1/3", "2/3", 0.3958], ["S", "2d", "1/3", "2/3", 0.8136]], "relaxed_in": "r²SCAN+rVV10", "starting_structure": "a calculated one from the Materials Project"}, "values": {"filled_shells": {"Mn 3d": {"electrons_per_atom": 5.3, "centre_eV": -2.83, "lower_mark_eV": -4.6, "upper_mark_eV": -0.8}, "Ga 4s": {"electrons_per_atom": 1.0, "centre_eV": -9.07, "lower_mark_eV": -15.0, "upper_mark_eV": -5.7}, "Ga 4p": {"electrons_per_atom": 1.7, "centre_eV": null, "lower_mark_eV": null, "upper_mark_eV": -3.5}, "S 3p": {"electrons_per_atom": 4.8, "centre_eV": -3.9, "lower_mark_eV": -6.6, "upper_mark_eV": -1.5}}, "shares_within_0.3_eV_of_the_valence_band_top_percent": {"S 3p": 60, "Mn 3d": 35, "Ga 4p": 2, "the rest": 3}, "shares_within_0.3_eV_of_the_conduction_band_bottom_percent": {"Ga 4s": 40, "S 3p": 16, "Ga 4p": 11, "Mn 3d": 6, "the rest": 26}, "shares_of_the_highest_filled_state_percent": {"S 3p": 66, "Mn 3d": 32, "Ga 4p": 2, "the rest": 1}, "shares_of_the_lowest_empty_state_percent": {"Ga 4s": 43, "S 3p": 11, "Ga 4p": 11, "Mn 3d": 4, "the rest": 30}}, "ground_state": {"method": "r²SCAN+rVV10", "program": "our DFT code", "energy_above_hull_meV_per_atom": 14, "magnetic_order": "antiferromagnetic"}, "notes_on_the_results": {"notes": ["Part of Ga 4p lies far down, among the s bands, which pull its lower mark down to −14.6 eV, and can pull its centre too, which comes out at −7.68 eV, so neither is given as a value.", "The remaining notes are on the crystal's structure and ground state.", "In its magnetic order, a distortion shifts atoms by up to 0.03 Å, which is averaged out in the structure that is given."]}, "run_times": {"this_property": ["Our DFT code, r²SCAN+rVV10 single point with density of states (18 atoms, 320 k-points, 2,025-point k-mesh for the density of states, spin-polarised): 92 s on 16 vCPUs (AMD EPYC)."]}}